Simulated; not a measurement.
{"formula": "Sc4In2O9", "space_group": "P-3c1", "property": "Seebeck coefficient against doping and temperature", "of": {"carriers": "electrons"}, "method": {"name": "Boltzmann equation at a constant relaxation time, on r²SCAN's bands with spin–orbit coupling", "program": "The DFT code and BoltzTraP2 26.3.1", "known_error": "In our only tests with gaps over 1 eV in r²SCAN, on three oxides and TiCoSb, whose gaps reach 2.2 eV, it fell short of all 14 measured coefficients, typically by a third. Our checks add no k-points between the lines that a note describes, so a value can occasionally be off by several times what they show, above all where many bands cross near an edge, as in a supercell."}, "notes": ["Each mass is that of one parabolic band with as many electrons and the same conductivity or Seebeck coefficient.", "The values without an axis are for grains of all orientations side by side.", "While one sign of carrier conducts, the coefficient depends on how the relaxation time changes with energy, and not on its length. The second set of values has scattering in proportion to the density of states, which in doped crystals missed measurements by more, nearly always falling short, and sometimes had the wrong sign.", "The highest power factor is sought among the dopings of 10¹⁷ to 10²¹ per cm³ that give the coefficient the carriers' own sign, and leave the Fermi level within 0.5 eV of the gap.", "Doping only moves the Fermi level in the static crystal's bands, which is crude at 10²¹ per cm³. Phonon drag and polarons are left out, and whether the crystal can be so doped or so heated isn't calculated.", "The remaining notes are on the crystal's structure and ground state.", "The gap in r²SCAN is typically 20 to 30% too narrow, by our tests."], "structure": {"cell": {"a": 5.382, "c": 14.412}, "sites": [["Sc", "4d", "1/3", "2/3", 0.022], ["Sc", "4d", "1/3", "2/3", 0.3116], ["In", "4c", 0, 0, 0.1426], ["O", "6f", 0.3069, 0, 0.25], ["O", "12g", 0.0339, 0.3764, 0.9177]], "relaxed_in": "r²SCAN", "starting_structure": "a calculated one from the Alexandria database"}, "values": {"net_doping_per_cm3": [1e+18, 1e+19, 1e+20, 1e+21], "seebeck_coefficient_microvolt_per_K": {"300 K": [-408, -217, -71, -51], "600 K": [-505, -310, -141, -81], "900 K": [-593, -397, -218, -114]}, "seebeck_coefficient_with_scattering_by_density_of_states_microvolt_per_K": {"300 K": [-360, -172, -40, null], "600 K": [-448, -253, -83, 44], "900 K": [-518, -321, -137, 9]}, "seebeck_coefficient_by_axis_microvolt_per_K": {"a": {"300 K": [-407, -216, -70, null], "600 K": [-503, -308, null, null], "900 K": [null, null, null, null]}, "c": {"300 K": [-409, -218, -73, null], "600 K": [-510, -316, -150, null], "900 K": [-610, -414, -239, null]}}, "conductivity_over_relaxation_time_1e18_per_ohm_m_s": {"300 K": [0.053, 0.52, 4.7, null], "600 K": [0.046, 0.46, 4.0, null], "900 K": [null, null, null, null]}, "conductivity_over_relaxation_time_by_axis_1e18_per_ohm_m_s": {"a": {"300 K": [0.053, 0.53, 4.7, null], "600 K": [0.047, 0.46, null, null], "900 K": [null, null, null, null]}, "c": {"300 K": [0.051, 0.5, 4.7, null], "600 K": [0.046, 0.45, 4.0, null], "900 K": [0.033, 0.33, 2.9, null]}}, "fermi_level_above_the_conduction_band_bottom_eV": {"300 K": [-0.06, 0.01, 0.14, 0.36], "600 K": [-0.17, -0.05, 0.11, 0.32], "900 K": [-0.34, -0.16, 0.04, 0.27]}, "conductivity_mass_in_electron_masses": {"300 K": [0.54, 0.54, 0.6, null], "600 K": [0.61, 0.62, 0.71, null], "900 K": [null, null, null, null]}, "seebeck_mass_in_electron_masses": {"300 K": [0.51, 0.51, 0.53, 1.7], "600 K": [0.55, 0.55, 0.6, 1.4], "900 K": [0.72, 0.73, 0.81, 1.4]}, "highest_power_factor_over_relaxation_time_1e10_W_per_m_K2_s": {"300 K": null, "600 K": null, "900 K": null}, "doping_at_that_power_factor_per_cm3": {"300 K": null, "600 K": null, "900 K": null}, "seebeck_coefficient_at_that_power_factor_microvolt_per_K": {"300 K": null, "600 K": null, "900 K": null}, "with_a_coefficient_of_at_least_100_microvolt_per_K": {"highest_power_factor_over_relaxation_time_1e10_W_per_m_K2_s": {"300 K": null, "600 K": null}, "doping_at_that_power_factor_per_cm3": {"300 K": null, "600 K": null}, "seebeck_coefficient_at_that_power_factor_microvolt_per_K": {"300 K": null, "600 K": null}}, "gap_of_these_bands_eV": 4.44}, "ground_state": {"method": "r²SCAN", "program": "dft", "energy_above_hull_meV_per_atom": 45, "magnetic_order": "none"}, "notes_on_the_results": {"notes": ["The bands have a gap of 4.44 eV, against a gap of 4.44 eV without spin–orbit coupling.", "The sums count the calculated bands' states within 1.2 eV of the band edges, with BoltzTraP2's limit on the Fermi function's argument (fd._FD_XMAX) set to 60. For the second set, our script finds the mean squared velocity at each energy in bins of 0.005 meV, on up to eight randomly shifted k-meshes.", "BoltzTraP2 interpolated the bands from 499 k-points that symmetry leaves distinct, and misses further points near the edges by about 1 meV. The crystal's lattice planes lie up to 14.4 Å apart, so each k-point near a band edge was put on a line of 16 across the zone, at right angles to those planes. As a check, the sums were repeated with lines of half as many, and with a Fourier series that is smoother from one line to the next, each time with other random shifts. That changes the given tables of Seebeck coefficients and conductivities by 5% or less, with a coefficient's size taken as at least 86 μV/K and at most 500. Any that it changes by over 5%, or doesn't give, is null, as is an axis's coefficient wherever its conductivity is. So is any mass or power factor that rests on one, or itself changes by over 10%, or whose best doping isn't settled."]}, "run_times": {"this_property": ["r²SCAN+SOC single point with band energies, 3 runs (30 atoms, 36 k-points): from 21 s (bands at 15 k-points) to 54 s (bands at 48 k-points) on 16 vCPUs (Intel Xeon), summing to 1.8 min.", "r²SCAN+SOC single point with band energies, 3 runs (30 atoms, 36 k-points, bands at 149 k-points): 1.9 to 5.5 min each on 16 vCPUs (Intel Xeon), summing to 11 min.", "BoltzTraP2, band interpolation and Boltzmann transport, 3 runs (30 atoms, 30 bands): from 49 s (255 irreducible k-points) to 60 s (499 irreducible k-points) on 4 vCPUs (Intel Xeon), summing to 2.7 min.", "Together these used 3.7 vCPU-hours."]}}